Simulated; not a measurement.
{"formula": "Ag2HgNpO6", "space_group": "P-1", "property": "electric field gradients and quadrupole couplings", "method": {"name": "r²SCAN", "program": "dft", "known_error": "These runs use the DFT code's usual PAW data, as the ground state did."}, "notes": ["The gradients are for atoms at rest. Vzz is the tensor's principal value of largest size. A coupling is the size of eQVzz/h, for the isotope's tabulated quadrupole moment Q (Stone, IAEA, INDC(NDS)-0833, 2021). A site's number counts its element's sites in the structure's order.", "Spin–orbit coupling is left out, which can move the gradients at and beside Hg and Np. In our tests it moved some heavy elements' by next to nothing, and Bi's in Bi₂Se₃ by over half.", "We haven't compared a gradient at Hg with measurement, so the known error doesn't cover it.", "The gradients are those of the magnetic state, whose order, uneven filling of the orbitals or slight distortion can give a site a gradient or an asymmetry that the structure's symmetry forbids. Where it makes a site's atoms differ, the largest is given. An NQR line leaves out the hyperfine field of that order, which would split it.", "The remaining notes are on the crystal's structure and ground state.", "r²SCAN can choose the wrong magnetic order, or give one to a crystal that really has none."], "caution": "The crystal's structure or ground state is in some doubt; see the notes after the results.", "values": {"sites": {"Ag": {"Vzz_1e21_V_per_m2": 6.23, "asymmetry": 0.3}, "Hg": {"Vzz_1e21_V_per_m2": -67.7, "asymmetry": 0.12, "Vzz_axis": "towards a neighbouring O", "isotope": "201Hg", "quadrupole_coupling_size_MHz": 633, "highest_NQR_line_MHz": 317}, "Np": {"Vzz_1e21_V_per_m2": null}, "O1": {"Vzz_1e21_V_per_m2": -8.52, "asymmetry": 0.69, "isotope": "17O", "quadrupole_coupling_size_MHz": 5.27, "highest_NQR_line_MHz": 1.47}, "O2": {"Vzz_1e21_V_per_m2": 5.25, "asymmetry": 0.47, "isotope": "17O", "quadrupole_coupling_size_MHz": 3.25, "highest_NQR_line_MHz": 0.939}, "O3": {"Vzz_1e21_V_per_m2": 6.16, "asymmetry": 0.53, "isotope": "17O", "quadrupole_coupling_size_MHz": 3.81, "highest_NQR_line_MHz": 1.09}}}, "structure": {"cell": {"a": 5.451, "b": 5.774, "c": 6.247, "alpha": 112.01, "beta": 111.75, "gamma": 100.57}, "sites": [["Ag", "2i", 0.2165, 0.8011, 0.5211], ["Hg", "1a", 0, 0, 0], ["Np", "1e", 0.5, 0.5, 0], ["O", "2i", 0.0898, 0.1016, 0.7591], ["O", "2i", 0.298, 0.6649, 0.8208], ["O", "2i", 0.3943, 0.6354, 0.2651]], "relaxed_in": "r²SCAN", "starting_structure": "a calculated one from the Alexandria database"}, "ground_state": {"method": "r²SCAN", "program": "dft", "energy_above_hull_meV_per_atom": 58, "magnetic_order": "antiferromagnetic"}, "notes_on_the_results": {"notes": ["In 10²¹ V/m², Vzz comes out as −44.0 (asymmetry 0.14) at Np. That isn't given as a value, since the f shell may be partly filled, and this calculation can't be relied on for which of its orbitals are filled.", "The remaining notes are on the crystal's structure and ground state.", "In r²SCAN, a gap as narrow as this crystal's is often half the real one, or less."]}, "run_times": {"this_property": ["r²SCAN single point with electric field gradients (20 atoms, 320 k-points, spin-polarised): 2.1 min on 16 vCPUs (Intel Xeon)."]}}